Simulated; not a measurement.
{"formula": "TaRu7", "space_group": "P-6m2", "property": "electric field gradients and quadrupole couplings", "method": {"name": "r²SCAN", "program": "dft", "known_error": "In our tests on 74 crystals, 83 quadrupole couplings of various elements lay typically 10% from the measured ones, and within 25% four times in five, though small ones can be far off."}, "notes": ["The gradients are for atoms at rest. Vzz is the tensor's principal value of largest size. A coupling is the size of eQVzz/h, for the isotope's tabulated quadrupole moment Q (Stone, IAEA, INDC(NDS)-0833, 2021). A site's number counts its element's sites in the structure's order.", "Spin–orbit coupling is left out, which can move the gradients at and beside Ta. In our tests it moved some heavy elements' by next to nothing, and Bi's in Bi₂Se₃ by over half."], "caution": "Some of these results are doubtful; see the notes after them.", "structure": {"cell": {"a": 5.467, "c": 4.331}, "sites": [["Ta", "1a", 0, 0, 0], ["Ru", "1d", "1/3", "2/3", 0.5], ["Ru", "3j", 0.4965, 0.5035, 0], ["Ru", "3k", 0.8284, 0.1716, 0.5]], "relaxed_in": "r²SCAN", "starting_structure": "an ordered model of a disordered alloy, made by putting other elements into a structure from the Materials Project or the Crystallography Open Database and relaxing it with the learned potential PET-OMat"}, "values": {"sites": {"Ta": {"Vzz_1e21_V_per_m2": -6.49, "asymmetry": 0.0, "isotope": "181Ta", "quadrupole_coupling_size_MHz": 497, "highest_NQR_line_MHz": 107}, "Ru1": {"Vzz_1e21_V_per_m2": -1.46, "asymmetry": 0.0, "Vzz_axis": "along c", "isotope": "101Ru", "quadrupole_coupling_size_MHz": 16.3, "highest_NQR_line_MHz": 4.88}, "Ru2": {"Vzz_1e21_V_per_m2": -1.72, "asymmetry": 0.8, "Vzz_axis": "at right angles to c (towards a neighbouring Ta)", "isotope": "101Ru", "quadrupole_coupling_size_MHz": 19.1, "highest_NQR_line_MHz": 5.23}, "Ru3": {"Vzz_1e21_V_per_m2": 4.62, "asymmetry": 0.65, "Vzz_axis": "at right angles to c (towards a neighbouring Ru)", "isotope": "101Ru", "quadrupole_coupling_size_MHz": 51.4, "highest_NQR_line_MHz": 14.4}}}, "ground_state": {"method": "r²SCAN", "program": "dft", "energy_above_hull_meV_per_atom": 39, "magnetic_order": "none"}, "notes_on_the_results": {"notes": ["By Löwdin's projections, Ru1's d orbitals hold 7.18 electrons, and dxy + dx²−y² − (dxz + dyz)/2 − dz² is +0.01, with z along the axis of Vzz; Ru2's d orbitals hold 7.22 electrons, and dxy + dx²−y² − (dxz + dyz)/2 − dz² is −0.16, with z along the axis of Vzz; Ru3's d orbitals hold 7.22 electrons, and dxy + dx²−y² − (dxz + dyz)/2 − dz² is +0.14, with z along the axis of Vzz. These counts move charge from anions to cations, so they compare only between sites with like neighbours, and to about 0.03 electron. A positive imbalance makes Vzz more positive, but uneven p orbitals, which aren't counted, often outweigh it.", "At Ta, a coarser mesh of k-points may change the gradient by up to a quarter, or by 0.04 × 10²¹ V/m² where it is small.", "Where the asymmetry is near 1, Vzz's sign and axis say little."]}, "run_times": {"this_property": ["r²SCAN single point with electric field gradients (8 atoms, 4,275 k-points): 17 s on 16 vCPUs (AMD EPYC).", "r²SCAN single point with electric field gradients (8 atoms, 2,160 k-points): 45 s on 4 vCPUs (Intel Xeon).", "r²SCAN single point (8 atoms, 972 k-points): 29 s on 4 vCPUs (AMD EPYC).", "Together these used 9.5 vCPU-minutes."]}}